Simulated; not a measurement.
{"formula": "AgPSe3", "space_group": "C2/m", "property": "orbital make-up of the electronic states", "method": {"name": "r²SCAN+rVV10, with Löwdin's projections of the states", "program": "our DFT code", "known_error": "In our tests on 61 crystals, our DFT code and VASP agreed within 0.05 eV on a centre and 1 point on a share nine times in ten, but another choice of orbitals often changes a share by 10 to 60% of itself, and typically moves a centre by 0.1 eV, or by 0.3 for an early metal's d and 0.7 for a metal's p."}, "notes": ["Our DFT code projects the states on free atoms' orbitals, made orthogonal by Löwdin's method, and our own script averages over energy, so counts and shares are approximate.", "A shell's centre is the mean energy of the middle 80% of its filled states, over all its element's atoms, and its marks are the means around their 10% and 90% points. Its count includes its share of the bonds, so a formally empty shell has one too.", "Energies are from the valence-band top, and states are counted down to −12 eV, or −17 for P 3p and Se 4p. A shell may have gaps between its marks, so its centre is a mean and needn't be a level. Weight in a distant band can pull a mark far out, and the centre too.", "The shares of the highest filled and the lowest empty state are means over any states that are degenerate with them. Those within 0.3 eV can differ, since a flatter band nearby can outweigh that state.", "The rest of the states lies in shells that aren't named, such as most elements' outer s, or in no orbital, as between the atoms. Most metals' empty p shells aren't projected on, so their neighbours' counts and shares take in part of that weight.", "These states are calculated without spin–orbit coupling, which would split Se 4p.", "The remaining notes are on the crystal's structure and ground state.", "r²SCAN+rVV10 puts Cu's and Ag's filled d levels too high, so such a compound's gap is typically 0.6 to 1.1 eV too narrow, and can close."], "values": {"filled_shells": {"Ag 4d": {"electrons_per_atom": 9.9, "centre_eV": -3.36, "lower_mark_eV": -4.2, "upper_mark_eV": -1.9}, "P 3p": {"electrons_per_atom": 3.0, "centre_eV": null, "lower_mark_eV": null, "upper_mark_eV": -3.1}, "Se 4p": {"electrons_per_atom": 4.4, "centre_eV": -3.09, "lower_mark_eV": -6.8, "upper_mark_eV": -0.6}}, "shares_within_0.3_eV_of_the_valence_band_top_percent": {"Se 4p": 78, "Ag 4d": 16, "P 3p": 2, "the rest": 4}, "shares_within_0.3_eV_of_the_conduction_band_bottom_percent": {"Se 4p": 58, "P 3p": 16, "Ag 4d": 1, "the rest": 26}, "shares_of_the_highest_filled_state_percent": {"Se 4p": 79, "Ag 4d": 16, "P 3p": 2, "the rest": 3}, "shares_of_the_lowest_empty_state_percent": {"Se 4p": 56, "P 3p": 11, "the rest": 32}}, "structure": {"cell": {"a": 12.088, "b": 7.108, "c": 6.92, "beta": 127.87}, "sites": [["Ag", "4g", 0, 0.2142, 0], ["P", "4i", 0.1586, 0, 0.7263], ["Se", "4h", 0, 0.2378, 0.5], ["Se", "4i", 0.2187, 0, 0.0979], ["Se", "4i", 0.3235, 0, 0.6895]], "relaxed_in": "r²SCAN+rVV10", "starting_structure": "a calculated one, made by putting other elements into a structure from the Materials Project or the Crystallography Open Database and relaxing it with the learned potential PET-OMat"}, "ground_state": {"method": "r²SCAN+rVV10", "program": "our DFT code", "energy_above_hull_meV_per_atom": 15, "magnetic_order": "none"}, "notes_on_the_results": {"notes": ["Part of P 3p lies far down, among the s bands, which pull its lower mark down to −13.8 eV, and can pull its centre too, which comes out at −6.79 eV, so neither is given as a value."]}, "run_times": {"this_property": ["Our DFT code, r²SCAN+rVV10 single point with density of states (10 atoms, 5×5×5 k-mesh, 10×10×10 k-mesh for the density of states): 32 s on 16 vCPUs (AMD EPYC)."]}}